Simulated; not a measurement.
{"formula": "TlH5P2O8", "space_group": "C2/c", "property": "orbital make-up of the electronic states", "method": {"name": "r²SCAN, with Löwdin's projections of the states", "program": "our DFT code", "known_error": "In our tests on 61 crystals, our DFT code and VASP agreed within 0.05 eV on a centre and 1 point on a share nine times in ten, but another choice of orbitals often changes a share by 10 to 60% of itself, and typically moves a centre by 0.1 eV, or by 0.3 for an early metal's d and 0.7 for a metal's p."}, "notes": ["Our DFT code projects the states on free atoms' orbitals, made orthogonal by Löwdin's method, and our own script averages over energy, so counts and shares are approximate.", "A shell's centre is the mean energy of the middle 80% of its filled states, over all its element's atoms, and its marks are the means around their 10% and 90% points. Its count includes its share of the bonds, so a formally empty shell has one too.", "What a shell has below the lowest energy that is counted, as in the 2s bands of N, O and F, is left out, so its count can be short.", "Energies are from the valence-band top, and states are counted down to −12 eV, or −17 for Tl 6s. A shell may have gaps between its marks, so its centre is a mean and needn't be a level. Weight in a distant band can pull a mark far out, and the centre too.", "The shares of the highest filled and the lowest empty state are means over any states that are degenerate with them. Those within 0.3 eV can differ, since a flatter band nearby can outweigh that state.", "The rest of the states lies in shells that aren't named, such as most elements' outer s, or in no orbital, as between the atoms.", "These states are calculated without spin–orbit coupling, which would split Tl 6p.", "The remaining notes are on the crystal's structure and ground state.", "The gap in r²SCAN is typically 20 to 30% too narrow, by our tests.", "With spin–orbit coupling a gap in r²SCAN is usually too narrow, so it needn't be nearer the real one than the gap without."], "values": {"filled_shells": {"Tl 6s": {"electrons_per_atom": 2.0, "centre_eV": -1.76, "lower_mark_eV": -4.1, "upper_mark_eV": -0.1}, "Tl 6p": {"electrons_per_atom": 0.4, "centre_eV": -2.75, "lower_mark_eV": -4.9, "upper_mark_eV": -0.9}, "H 1s": {"electrons_per_atom": 0.4, "centre_eV": -7.31, "lower_mark_eV": -9.1, "upper_mark_eV": -3.8}, "P 3p": {"electrons_per_atom": 1.1, "centre_eV": -5.23, "lower_mark_eV": -7.6, "upper_mark_eV": -2.4}, "O 2p": {"electrons_per_atom": 5.0, "centre_eV": -2.87, "lower_mark_eV": -7.5, "upper_mark_eV": -0.5}}, "shares_within_0.3_eV_of_the_valence_band_top_percent": {"O 2p": 79, "Tl 6s": 18, "the rest": 2}, "shares_within_0.3_eV_of_the_conduction_band_bottom_percent": {"Tl 6p": 83, "O 2p": 4, "H 1s": 2, "P 3p": 1, "the rest": 10}, "shares_of_the_highest_filled_state_percent": {"O 2p": 73, "Tl 6s": 25, "the rest": 2}, "shares_of_the_lowest_empty_state_percent": {"Tl 6p": 82, "O 2p": 3, "H 1s": 2, "P 3p": 1, "the rest": 13}}, "structure": {"cell": {"a": 10.198, "b": 7.78, "c": 9.594, "beta": 102.09}, "sites": [["Tl", "4a", 0, 0, 0], ["H", "4e", 0, 0.3015, 0.25], ["H", "8f", 0.1598, 0.4578, 0.4806], ["H", "8f", 0.1812, 0.268, 0.8228], ["P", "8f", 0.1831, 0.4434, 0.1965], ["O", "8f", 0.0801, 0.2979, 0.1752], ["O", "8f", 0.1516, 0.4164, 0.5773], ["O", "8f", 0.1787, 0.1371, 0.8173], ["O", "8f", 0.1922, 0.4631, 0.8364]], "relaxed_in": "r²SCAN", "starting_structure": "a measured one from the Crystallography Open Database"}, "ground_state": {"method": "r²SCAN", "program": "our DFT code", "energy_above_hull_meV_per_atom": 0, "magnetic_order": "none"}, "run_times": {"this_property": ["Our DFT code, r²SCAN single point with density of states (32 atoms, 48 k-points, 486-point k-mesh for the density of states): 39 s on 16 vCPUs (AMD EPYC)."]}}